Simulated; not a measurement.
{"formula": "C", "space_group": "Fd-3m", "property": "the bulk modulus, at the volume where the RPA's energy is least", "method": {"name": "the RPA on the bulk modulus, starting from the crystal as relaxed in r²SCAN", "program": "VASP 6.6.1; our DFT code", "by_quantity": ["bulk modulus: RPA"], "in_general": "Exact exchange plus correlation in the random-phase approximation (RPA), on r²SCAN's orbitals, at five volumes, without vibrations. The ground state's own method gives the curve's shape. Against measurements listed by Goldzak et al. (2022) and Levämäki et al. (2014), it missed on average by 2% for seven simple insulators, 4% for ten nonmagnetic transition metals and 7% for five soft metals. r²SCAN missed by 3, 8 and 6%. VASP gives the exchange and correlation energies, or our DFT code for a soft metal, and in a check the other repeats them. Our own scripts choose the cells, combine and extrapolate the runs, and fit the curve.", "caveats": ["The error is judged from the energies' scatter and their changes with the settings, and from the error of the volume, on which a modulus depends steeply. It leaves out the RPA's own error."]}, "notes": ["VASP calculated the energy by the RPA, with exact exchange, on r²SCAN's orbitals, at 4.62, 5.10, 5.64, 6.23 and 6.89 Å³ per atom.", "The error is judged from the energies' scatter and their changes with the settings, and from the error of the volume, on which a modulus depends steeply. It leaves out the RPA's own error. The calculations went as far as 125 k-points."], "values": {"bulk_modulus_by_the_RPA_in_GPa": 453}, "structure": {"origin_choice": 2, "cell": {"a": 3.56}, "sites": [["C", "8a", 0.125, 0.125, 0.125]], "relaxed_in": "r²SCAN", "starting_structure": "a measured one from the Crystallography Open Database"}, "notes_on_the_results": {"notes": ["Bulk modulus by the RPA: 453 ± 15 GPa, at zero pressure and without vibrations. That is at 5.66 Å³ per atom, where its energy is least.", "From the same cells r²SCAN gives 451 GPa, at its own 5.64 Å³ per atom. The two methods' own moduli differ by no more than the error, so this doesn't settle which is the larger.", "At those volumes the RPA's energy lies 370, 88, 0, 75 and 276 meV per atom above the lowest of them, and r²SCAN's figures are 354, 84, 0, 75 and 283.", "r²SCAN's curve is scaled and tilted to fit the RPA's energies, which scatter about it by 3.1 meV per atom. The symmetry is kept, so nothing here tests whether the crystal is stable."], "on_the_method": {"uncertainty_of_the_calculation": {"bulk modulus": "15 GPa"}}}, "run_times": {"this_calculation": ["Our DFT code, r²SCAN relaxation in a fixed cell, 5 runs (2 atoms, 15×15×15 k-mesh, 1 step): 1 to 3 s each on 4 vCPUs (Intel Xeon), summing to 10 s."]}}